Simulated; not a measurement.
{"property": "how strain changes a hop's barrier", "host": "quartz-type GeO2", "formula": "GeO2", "defect": "an interstitial As", "symbol": "As_i", "method": "Plane-wave PAW DFT, in a supercell of 126 sites with one k-point away from Γ, Gaussian smearing of 0.01 eV and no symmetry, at 0 K and without vibrations, dispersion or spin–orbit coupling. The starts are the lowest form and the highest saddle of the lowest path for long-range travel that a search with elastic bands had found in r²SCAN, without strain and with an older build. r²SCAN relaxed the atoms to 0.005 eV/Å without strain, and to 0.01 at each strain of the series. The saddle, to twice those forces, came from a minimum-mode search that tested its curvature and order once but not its ends, and was mostly followed by relaxations across that mode and our own Newton steps along it. HSE06 and PBEsol each moved the atoms again, without strain. Each method has its own lattice and elastic constants, and its cutoff's middle is 570 eV in r²SCAN, 510 eV in HSE06 and 510 eV in PBEsol. Each relaxed cell was searched for lower electronic states. A strained one starts from the unstrained structure and magnetic order, so another form may come lower under strain. Dipoles come from the stress less the perfect supercell's, averaged over the defect's own symmetry. Charged formation energies have Kumagai and Oba's correction, with r²SCAN's static permittivity and its slope in the strain. Their dipoles take the band edge's own slope, in place of the program's estimated offset. A barrier is a plain difference of energies.", "known_error": "This kind missed its check against measurements. The main methods missed five measured migration volumes, all small, by 93% of their mean size on average. Only one was in a host with a gap, germanium, where r²SCAN has the right sign but over twice the size. No saddle's anisotropy was checked. A migration volume can depend on the supercell's size, mostly in oxides and Ge. In r²SCAN a larger supercell changed 13 of 77 migration volumes by over 10% and 0.5 Å³, with a median of 19% among those. Ten of them were among the 32 in oxides, and two among the five in Ge.", "definitions": "Strain and stress are positive in tension. The conventional cell's a lies along x and its b in the plane of x and y, and tensors are listed as xx, yy, zz, yz, xz and xy. The elastic dipole is minus the formation energy's slope in the strain, with the atoms' chemical potentials fixed. The relaxation volume is that energy's slope in the pressure, where 1 Å³ is 6.24 meV/GPa. It's the crystal's change of volume at a fixed number of sites. An atom's listed neighbours are only its nearest, and may leave out bonds that are over about a tenth longer. A charged defect's values depend on where its electrons go, and have the Fermi level tied to the valence band's top unless they name the conduction band. Where a strain splits either edge, dipoles and slopes take its mean. The barrier is the saddle's energy over the lowest form's, which needn't lie beside it, and leaves out the defect's formation. The migration dipole is the saddle's less the mean over the lowest form's orientations, and a positive migration volume means that pressure raises the barrier. Under biaxial strain the crystal is a film on the named plane with a free face, and under uniaxial stress a bar along the named direction with free sides, both by linear elasticity. Slopes are for the printed orientation under each equivalent plane or direction. The series takes at each sign the one that lowers the energy most, as if the defect could turn, and does so for the form and the saddle separately, so it gives the easiest copy of this hop, which needn't be enough for long-range travel. The barrier's slopes hold only while a strain splits the lowest form's orientations by less than kT.", "notes": ["Another saddle on the path lay within 0.15 eV of this one, and could become the highest under strain.", "Another path's top lay within 0.15 eV of this saddle, and could come lower under strain.", "This charge needn't be the stable one at a given Fermi level."], "host_crystal": {"space_group": "P3_121", "a_b_c_Å": {"r²SCAN": [4.987, 4.987, 5.675], "HSE06": [5.066, 5.066, 5.698], "PBEsol": [4.989, 4.989, 5.691]}, "volume_per_atom_Å3": {"r²SCAN": 13.58, "HSE06": 14.07, "PBEsol": 13.63}, "bulk_modulus_GPa": {"r²SCAN": 40, "HSE06": 37, "PBEsol": 36}, "elastic_constants_in_r²SCAN_GPa": {"C11": 62, "C12": 24, "C13": 25, "C33": 111, "C44": 34, "C66": 19}, "band_gap_eV": {"r²SCAN": 4.22, "HSE06": 5.51, "PBEsol": 3.38}, "gap_under_pressure_meV_per_GPa": {"r²SCAN": 41.7, "HSE06": 56.0, "PBEsol": 31.1}}, "lowest_form": {"charge": -1, "net_spin_μB": 0, "structure_in_r²SCAN": {"point_group_within_0.1_Å": "1", "in_words": "One As lies between the sites, with 1 O at 1.79 Å and 2 Ge at 2.34 to 2.35 Å. One O lies between the sites, with 1 As at 1.79 Å and 2 Ge at 1.98 to 2.06 Å. A site of O, which in the perfect crystal has 2 neighbours at a mean 1.75 Å, is empty, with 1 Ge at 1.91 Å and 1 Ge at 2.12 Å from its middle. The host's other largest moves are O by 0.63 Å, O by 0.58 Å, O by 0.56 Å and O by 0.40 Å.", "nearest_atoms_Å": ["O -0.53 -0.63 0.76", "As 0.58 0.05 -0.47", "Ge 0.65 2.27 0.28", "Ge 0.43 -1.81 2.03", "Ge -1.79 -2.18 0.24", "Ge -1.25 0.02 -1.94", "O -0.38 -3.02 0.94", "O 0.32 -0.34 3.07", "O 2.36 2.27 0.72", "O -0.40 -0.39 -3.45"]}, "Bader_charges_and_volumes_in_r²SCAN": "As +0.51 e and 20.7 Å³; O -1.24 e and 12.3 Å³; the perfect host's Ge +2.56 e and 7.6 Å³; the perfect host's O -1.28 e and 16.6 Å³", "elastic_dipole_eV": {"r²SCAN": [7.2, 9.6, 10.7, 2.2, 2.8, 2.0], "HSE06": [6.4, 8.4, 10.1, 3.0, 2.5, 1.6], "PBEsol": [6.5, 8.3, 9.4, 2.0, 2.6, 1.8]}, "relaxation_volume_Å3": {"r²SCAN": 35.4, "HSE06": 34.2, "PBEsol": 34.2}, "relaxation_volume_with_the_Fermi_level_at_the_conduction_band_Å3": {"r²SCAN": 28.8, "HSE06": 25.2, "PBEsol": 29.2}}, "saddle": {"charge": -1, "net_spin_μB": 0, "structure_in_r²SCAN": {"point_group_within_0.1_Å": "1", "in_words": "One As lies between the sites, with 1 O at 1.81 Å and 1 Ge at 2.29 Å. One O lies between the sites, with 2 Ge at 1.75 to 1.76 Å. One O lies between the sites, with 1 Ge at 1.73 Å and 1 As at 1.81 Å. A site of O, which in the perfect crystal has 2 neighbours at a mean 1.75 Å, is empty, with 1 Ge at 1.99 Å and 1 Ge at 2.31 Å from its middle. A site of O, which in the perfect crystal has 2 neighbours at a mean 1.75 Å, is empty, with 1 Ge at 1.44 Å and 1 Ge at 1.94 Å from its middle. The host's other largest moves are O by 0.76 Å, Ge by 0.60 Å, O by 0.48 Å and O by 0.44 Å.", "nearest_atoms_Å": ["O 0.34 0.13 0.06", "As 0.74 0.06 1.83", "O -0.77 -0.60 -2.03", "Ge -1.30 -0.08 -0.43", "Ge 0.37 -1.93 -2.02", "Ge 0.57 2.33 2.12", "O -0.42 -2.83 -3.31", "O 2.28 2.65 2.49", "O 2.65 4.28 4.69"]}, "Bader_charges_and_volumes_in_r²SCAN": "As +0.18 e and 24.0 Å³; O -1.27 e and 13.7 Å³; O -1.22 e and 14.4 Å³", "elastic_dipole_eV": {"r²SCAN": [8.3, 13.9, 11.0, 4.4, 3.6, 3.4], "HSE06": [8.2, 13.0, 11.4, 5.1, 3.2, 3.1], "PBEsol": [7.2, 11.4, 9.2, 3.4, 3.6, 3.1]}, "relaxation_volume_Å3": {"r²SCAN": 44.4, "HSE06": 46.4, "PBEsol": 41.1}, "relaxation_volume_with_the_Fermi_level_at_the_conduction_band_Å3": {"r²SCAN": 37.7, "HSE06": 37.4, "PBEsol": 36.1}}, "hop": {"largest_moves_between_its_ends": "As by (1.6, 0.0, -0.4) Å", "barrier_eV": {"r²SCAN": 1.51, "HSE06": 1.39, "PBEsol": 1.46}, "migration_dipole_eV": {"r²SCAN": [-0.2, 5.4, 0.3, 4.4, 3.6, 3.4], "HSE06": [0.8, 5.5, 1.3, 5.1, 3.2, 3.1], "PBEsol": [-0.2, 4.0, -0.1, 3.4, 3.6, 3.1]}, "migration_volume_Å3": {"r²SCAN": 8.9, "HSE06": 12.1, "PBEsol": 7.0}, "slopes_of_the_barrier": {"meV_per_%_of_biaxial_strain": {"(0 0 1)": {"r²SCAN": -51, "HSE06": -57, "PBEsol": -39}}, "meV_per_%_of_strain_under_uniaxial_stress": {"[1 0 0]": {"r²SCAN": 20, "HSE06": 3, "PBEsol": 14}, "[1 1 0]": {"r²SCAN": -74, "HSE06": -70, "PBEsol": -62}, "[0 1 0]": {"r²SCAN": 3, "HSE06": 3, "PBEsol": 8}}}, "classical_rates_with_an_assumed_prefactor_of_1e13_per_s": {"at_400_°C": {"log10_of_hops_per_s": {"r²SCAN": 1.7, "HSE06": 2.6, "PBEsol": 2.1}, "factor_at_1_GPa_of_pressure": {"r²SCAN": 0.38, "HSE06": 0.27, "PBEsol": 0.47}, "range_of_the_methods_in_decades": 0.9}}}, "agreement_of_the_methods": "Each of the defect's volumes and slopes has 3 methods. Of the 9 that aren't close to zero, they agree on every sign, and their range is a median 16% of the largest size.", "series_in_r²SCAN": {"hydrostatic_pressure": {"volume_change_%": [-1.5, 0.0, 1.5], "pressure_GPa": [0.62, 0.0, -0.58], "lowest_form": {"mean_distance_from_As_to_its_1_nearest_O_Å": [1.797, 1.795, 1.794]}, "saddle": {"mean_distance_from_As_to_its_1_nearest_O_Å": [1.808, 1.81, 1.813]}, "barrier_eV": [1.545, 1.512, 1.478]}, "biaxial_strain_on_(0 0 1)": {"strain_%": [-2.0, -1.0, 0.0, 1.0, 2.0], "stress_GPa": [-1.6, -0.77, 0.0, 0.72, 1.4], "volume_change_per_unit_strain": 1.54, "lowest_form": {"mean_distance_from_As_to_its_1_nearest_O_Å": [1.797, 1.796, 1.795, 1.794, 1.793]}, "saddle": {"mean_distance_from_As_to_its_1_nearest_O_Å": [1.798, 1.805, 1.81, 1.816, 1.821]}, "barrier_eV": [1.61, 1.562, 1.512, 1.461, 1.409]}, "uniaxial_stress_along_[1 0 0]_unless_another_is_named": {"strain_%": [-1.0, 0.0, 1.0], "stress_GPa": [-0.51, 0.0, 0.51], "volume_change_per_unit_strain": 0.52, "lowest_form": {"direction": ["[1 0 0]", null, "[1 1 0]"], "mean_distance_from_As_to_its_1_nearest_O_Å": [1.793, 1.795, 1.795]}, "saddle": {"direction": ["[1 0 0]", null, "[1 1 0]"], "mean_distance_from_As_to_its_1_nearest_O_Å": [1.809, 1.81, 1.812]}, "barrier_eV": [1.507, 1.512, 1.468]}}, "run_times": ["r²SCAN relaxation and search for lower states of the perfect supercell, in the DFT code (126 atoms): 163 s on 8 vCPUs (AMD EPYC).", "r²SCAN relaxation and search for lower states, in the DFT code (127 atoms): 237 s on 8 vCPUs (AMD EPYC 9755).", "r²SCAN relaxations and searches for lower states under strain of the perfect supercell, in the DFT code, 4 runs (126 atoms): 293 to 510 s each on 8 vCPUs (AMD EPYC).", "r²SCAN relaxations and searches for lower states under strain, in the DFT code (127 atoms): 1,430 s on 8 vCPUs (AMD EPYC 9755).", "r²SCAN saddle search and search for lower states, in the DFT code (127 atoms): 1,073 s on 8 vCPUs (AMD EPYC 9755).", "r²SCAN saddle searches and searches for lower states under strain, in the DFT code (127 atoms): 1,329 s on 8 vCPUs (AMD EPYC 9755).", "HSE06 relaxation and search for lower states of the perfect supercell, in the DFT code (126 atoms): 28 s on one H200.", "HSE06 relaxation and search for lower states, in the DFT code (127 atoms): 33 s on one H100.", "HSE06 saddle search and search for lower states, in the DFT code (127 atoms): 32 s on one H100.", "PBEsol relaxation and search for lower states of the perfect supercell, in the DFT code (126 atoms): 83 s on 8 vCPUs (AMD EPYC).", "PBEsol relaxation and search for lower states, in the DFT code (127 atoms): 93 s on 8 vCPUs (AMD EPYC 9755).", "PBEsol saddle search and search for lower states, in the DFT code (127 atoms): 184 s on 8 vCPUs (AMD EPYC 9755)."]}